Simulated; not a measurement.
{"material": "amorphous SiO₂/largely crystalline HfO₂ with an oxide layer of Sr", "family": "dipole layers between amorphous silica and largely crystalline hafnia", "design": {"dopant": "Sr", "codopant": null, "share": 50}, "added_cations_1e14_per_cm2": {"Sr": 7.26}, "method": "Learned potentials made this structure. NEP89 quenched the two films, and PET-MAD relaxed them, and then, with every mass set to 25 u, melted the middle of the stack at 5000 K, held it at 3200 K for 4.5 ps, cooled it to 1400 K in 9 ps and then to 100 K, and relaxed it. r²SCAN at 500 eV (PAW, Γ point, dipole correction) then relaxed it for up to 12 steps, towards 0.12 eV/Å. Atoms tagged 0 stayed where the potentials put them, and those tagged 2 moved as one body. The undoped stacks' and crystalline oxides' values were calculated beforehand in the DFT code, with the same PAW files. A threshold shift is the vacuum step of a blank, which is the same stack with a layer of HfO₂, less this stack's.", "check_against_measurements": "This method missed its check: for six elements, differences between mean shifts were 0.32 V off, where 0.25 was allowed and predicting no change gives 0.44. That supports a large change's direction, and not its size. The other quantities are unchecked. Measured with Sr alone, in other stacks: the most negative of five caps of unknown dose (Kirsch et al., Applied Physics Letters, 2008), whose shifts were 0.25 to 0.6 V in size (Sivasubramani et al., VLSI Symposium 2007).", "limits": "There is no silicon channel, gate metal or fixed charge, and the layer was put at the interface by hand. The potentials have no explicit long-range electrostatics. PET-MAD's energies favour large dipoles more than r²SCAN's do, so it probably exaggerates differences between layers. The slab's free faces can set its gap. The melt's height is fixed by an assumed volume for each oxide, which the added thickness mostly repeats.", "note": "This is one small glass. Its step scatters from glass to glass by 0.6 to 1.2 V, depending on the layer, so only the mean of many is a prediction. A state's shares are as the DFT code divides it among the atoms, and another division would give other shares.", "zero_of_the_shifts": "The blank only adds HfO₂ to HfO₂, which should shift nothing, yet its vacuum step lies 0.26 ± 0.05 V from that of the stack with no layer, for an unknown cause. So the zero of these shifts is unsure by about that much, and those from the blank were mostly more negative than the measured ones.", "threshold_shift_of_all_cells_V": {"mean": -1.185, "standard_error": 0.085, "cells": 127, "mean_from_the_stack_with_no_layer": -0.909}, "r2SCAN": {"vacuum_step_hafnia_less_silica_eV": -1.147, "slab_gap_eV": 3.72, "highest_filled_state_shares": {"Si": 0.02, "O": 0.94, "Hf": 0.01, "Sr": 0.02}, "lowest_empty_state_shares": {"Si": 0.0, "O": 0.39, "Hf": 0.61, "Sr": 0.0}, "threshold_shift_V": -0.945, "largest_force_left_eV_per_angstrom": 0.098, "dopants": {"Sr": {"effective_coordination_number": 4.85, "oxygen_bond_angstrom": 2.507, "share_of_its_oxygens_on_Si": 0.67, "share_of_its_oxygens_on_Hf": 0.41}}, "Si_O_Si_bridges": 42, "oxygens_on_one_Si": 12, "O_O_bonds": 0}, "structure_from_the_learned_potentials": {"cell_angstrom": [10.5, 10.5, 29.0], "elements": "Si O Si Si Si O O O O Si O O Si O O O O O Si O O Si O O Si Si O Si O Si O O O O Si O O Si O Si O O O Si Si O Si Si Si O Si O O O Si O O O O O O O O Si O O O O O Si O O O Hf Hf Hf Hf Hf Hf O Hf O Hf O O O O O Hf Hf O O O O Hf O O O Hf O O O O O Hf O O O O Hf Hf Hf Hf O O O O O O O O Hf O Hf O O O Hf O O O O Hf O O O O Hf O Hf O O Hf O Sr Sr Sr O O O Sr Sr O O Sr O O O Sr Sr", "tags": "1111011000111011111000110010011000100100011110010011110001100100001101111212212111112121222112222111121212112122121122111121122111221122222212221111111111111111", "positions_angstrom": [[1.174, 0.424, 13.042], [10.239, 0.384, 12.176], [5.887, 8.023, 11.455], [2.125, 6.957, 9.318], [8.864, 7.868, 6.339], [9.256, 2.821, 12.232], [1.175, 5.672, 9.498], [5.533, 2.681, 6.676], [7.373, 4.471, 6.036], [2.384, 2.802, 8.892], [4.302, 8.344, 11.69], [9.49, 4.334, 10.189], [5.626, 5.032, 11.812], [10.433, 10.126, 8.567], [3.364, 9.783, 9.707], [8.974, 1.252, 9.885], [9.049, 7.984, 10.363], [3.445, 1.868, 9.736], [7.897, 7.52, 9.415], [9.747, 3.645, 5.387], [7.304, 3.575, 8.48], [9.928, 2.061, 5.767], [6.16, 6.57, 12.135], [1.396, 7.695, 16.241], [4.35, 5.27, 8.796], [6.373, 3.944, 7.187], [2.023, 7.781, 10.737], [0.784, 9.171, 7.555], [3.167, 4.187, 8.677], [0.585, 4.47, 10.453], [8.842, 5.55, 12.726], [6.188, 0.344, 5.657], [8.029, 0.079, 7.503], [1.421, 7.861, 8.24], [8.242, 4.085, 12.685], [2.064, 2.247, 7.428], [4.922, 0.519, 8.01], [6.164, 0.253, 12.19], [10.311, 8.581, 6.418], [8.949, 4.845, 6.169], [3.718, 6.763, 8.875], [10.065, 7.764, 14.315], [1.183, 10.187, 14.464], [8.454, 4.637, 9.0], [4.379, 0.53, 9.519], [1.906, 10.106, 6.872], [2.13, 1.106, 6.295], [9.065, 1.336, 11.536], [5.07, 1.144, 6.51], [5.334, 5.141, 7.527], [2.984, 9.044, 11.093], [6.572, 9.16, 12.378], [5.475, 0.501, 10.696], [7.591, 5.909, 9.424], [7.746, 10.481, 5.897], [3.649, 1.097, 5.712], [9.071, 6.394, 5.664], [4.927, 4.966, 10.315], [6.9, 4.018, 11.734], [9.815, 1.931, 7.396], [0.899, 1.515, 5.296], [4.634, 4.608, 12.996], [9.45, 4.824, 7.726], [9.256, 0.728, 8.335], [8.181, 7.773, 7.824], [7.981, 8.925, 5.457], [1.129, 4.734, 11.906], [7.628, 0.942, 12.166], [8.751, 1.072, 5.18], [0.125, 6.838, 15.524], [6.403, 8.093, 9.924], [1.171, 3.023, 9.898], [3.413, 8.852, 17.842], [7.005, 9.033, 23.391], [5.318, 7.598, 17.896], [8.755, 6.449, 22.292], [5.253, 1.197, 22.29], [3.542, 5.125, 19.732], [5.253, 6.446, 22.293], [5.019, 3.763, 19.58], [6.822, 4.925, 19.661], [5.043, 3.012, 16.631], [8.723, 1.882, 18.117], [7.332, 3.283, 18.646], [1.752, 10.328, 23.761], [0.752, 5.395, 15.22], [0.008, 5.04, 21.813], [1.817, 6.257, 20.186], [0.004, 9.036, 23.392], [1.753, 6.447, 22.297], [0.001, 10.29, 21.808], [3.489, 1.187, 18.252], [1.686, 0.942, 20.162], [3.502, 10.285, 21.806], [0.004, 3.783, 23.394], [7.005, 2.31, 22.002], [1.752, 2.634, 23.817], [5.253, 6.249, 20.17], [8.761, 7.318, 18.4], [3.484, 6.184, 18.011], [8.744, 5.842, 20.02], [8.755, 7.884, 23.819], [0.069, 0.713, 18.053], [5.253, 10.326, 23.762], [6.997, 9.948, 19.633], [0.005, 7.566, 22.002], [2.046, 3.79, 19.395], [8.821, 1.638, 16.171], [8.752, 10.326, 23.766], [3.516, 10.142, 19.617], [8.755, 1.198, 22.291], [3.504, 9.033, 23.39], [10.475, 9.987, 19.72], [1.754, 7.887, 23.82], [6.866, 0.796, 18.049], [8.716, 8.77, 19.989], [7.006, 10.283, 21.806], [3.503, 7.559, 22.004], [5.222, 8.941, 19.6], [10.394, 8.637, 18.157], [5.199, 7.596, 15.972], [5.366, 2.187, 18.361], [0.004, 2.318, 21.999], [1.579, 2.132, 18.275], [0.192, 6.137, 18.272], [7.005, 7.56, 22.003], [8.751, 5.076, 23.763], [1.751, 7.583, 18.299], [8.75, 0.869, 20.028], [1.794, 8.939, 19.829], [5.254, 2.634, 23.816], [3.5, 5.033, 21.81], [0.219, 4.85, 19.697], [5.278, 0.92, 20.172], [7.002, 5.034, 21.808], [3.503, 2.31, 22.002], [5.252, 5.075, 23.766], [3.503, 3.782, 23.393], [8.756, 2.634, 23.819], [1.751, 1.199, 22.288], [1.757, 2.832, 16.504], [5.254, 7.885, 23.817], [7.004, 3.782, 23.391], [1.754, 5.077, 23.773], [7.46, 6.45, 14.628], [9.92, 9.787, 15.943], [3.063, 3.149, 12.01], [7.189, 8.626, 17.964], [10.159, 3.228, 18.693], [2.261, 10.038, 12.118], [10.402, 7.143, 12.071], [6.571, 2.061, 15.012], [5.266, 0.803, 13.373], [9.172, 6.918, 16.413], [10.464, 3.17, 14.774], [6.881, 6.133, 18.093], [1.578, 1.948, 13.253], [7.86, 3.832, 14.249], [3.223, 4.623, 15.884], [3.283, 9.127, 15.358]]}, "structure_after_r2SCAN": {"cell_angstrom": [10.5, 10.5, 29.0], "elements": "Si O Si Si Si O O O O Si O O Si O O O O O Si O O Si O O Si Si O Si O Si O O O O Si O O Si O Si O O O Si Si O Si Si Si O Si O O O Si O O O O O O O O Si O O O O O Si O O O Hf Hf Hf Hf Hf Hf O Hf O Hf O O O O O Hf Hf O O O O Hf O O O Hf O O O O O Hf O O O O Hf Hf Hf Hf O O O O O O O O Hf O Hf O O O Hf O O O O Hf O O O O Hf O Hf O O Hf O Sr Sr Sr O O O Sr Sr O O Sr O O O Sr Sr", "tags": "1111011000111011111000110010011000100100011110010011110001100100001101111212212111112121222112222111121212112122121122111121122111221122222212221111111111111111", "positions_angstrom": [[1.242, 0.484, 12.923], [10.221, 0.372, 12.202], [5.89, 8.004, 11.395], [2.128, 6.936, 9.294], [8.864, 7.868, 6.339], [9.265, 2.826, 12.181], [1.149, 5.669, 9.438], [5.533, 2.681, 6.676], [7.373, 4.471, 6.036], [2.384, 2.802, 8.892], [4.323, 8.358, 11.741], [9.478, 4.36, 10.182], [5.679, 5.043, 11.78], [10.433, 10.126, 8.567], [3.416, 9.732, 9.686], [8.952, 1.236, 9.886], [8.886, 8.127, 10.348], [3.428, 1.845, 9.725], [7.811, 7.55, 9.384], [9.747, 3.645, 5.387], [7.304, 3.575, 8.48], [9.928, 2.061, 5.767], [6.196, 6.569, 12.068], [1.821, 7.668, 15.888], [4.35, 5.27, 8.796], [6.373, 3.944, 7.187], [2.066, 7.728, 10.722], [0.784, 9.171, 7.555], [3.167, 4.187, 8.677], [0.578, 4.46, 10.406], [8.872, 5.546, 12.744], [6.188, 0.344, 5.657], [8.029, 0.079, 7.503], [1.421, 7.861, 8.24], [8.257, 4.088, 12.647], [2.064, 2.247, 7.428], [4.922, 0.519, 8.01], [6.186, 0.19, 12.154], [10.311, 8.581, 6.418], [8.949, 4.845, 6.169], [3.718, 6.763, 8.875], [10.677, 7.972, 13.926], [1.419, 10.453, 14.413], [8.444, 4.649, 8.993], [4.38, 0.518, 9.516], [1.906, 10.106, 6.872], [2.13, 1.106, 6.295], [9.061, 1.326, 11.537], [5.07, 1.144, 6.51], [5.334, 5.141, 7.527], [3.006, 9.003, 11.068], [6.684, 9.132, 12.217], [5.48, 0.534, 10.693], [7.588, 5.924, 9.421], [7.746, 10.481, 5.897], [3.649, 1.097, 5.712], [9.071, 6.394, 5.664], [4.918, 4.946, 10.311], [6.945, 4.034, 11.649], [9.815, 1.931, 7.396], [0.899, 1.515, 5.296], [4.705, 4.635, 12.985], [9.45, 4.824, 7.726], [9.256, 0.728, 8.335], [8.181, 7.773, 7.824], [7.981, 8.925, 5.457], [1.152, 4.749, 11.835], [7.61, 0.978, 12.211], [8.751, 1.072, 5.18], [0.521, 6.939, 15.112], [6.273, 8.046, 9.823], [1.137, 3.016, 9.845], [3.744, 8.869, 17.471], [7.312, 9.02, 22.954], [5.582, 7.602, 17.562], [9.062, 6.436, 21.855], [5.559, 1.184, 21.852], [3.846, 5.103, 19.308], [5.56, 6.434, 21.856], [5.347, 3.779, 19.228], [7.14, 4.956, 19.214], [5.305, 3.08, 16.31], [9.031, 1.908, 17.726], [7.637, 3.298, 18.256], [2.058, 10.315, 23.324], [1.028, 5.456, 14.823], [0.315, 5.028, 21.376], [2.126, 6.255, 19.75], [0.311, 9.023, 22.955], [2.06, 6.434, 21.86], [0.307, 10.277, 21.371], [3.789, 1.209, 17.835], [1.987, 0.952, 19.73], [3.808, 10.272, 21.368], [0.311, 3.771, 22.957], [7.312, 2.298, 21.565], [2.058, 2.621, 23.38], [5.567, 6.28, 19.696], [9.101, 7.355, 17.989], [3.805, 6.195, 17.615], [9.049, 5.865, 19.589], [9.062, 7.872, 23.382], [0.367, 0.738, 17.631], [5.56, 10.313, 23.325], [7.306, 9.962, 19.197], [0.312, 7.553, 21.565], [2.348, 3.796, 18.958], [9.096, 1.662, 15.791], [9.058, 10.314, 23.329], [3.814, 10.16, 19.192], [9.062, 1.185, 21.854], [3.811, 9.021, 22.953], [10.809, 10.013, 19.29], [2.06, 7.874, 23.383], [7.149, 0.819, 17.601], [9.032, 8.78, 19.555], [7.312, 10.271, 21.369], [3.81, 7.547, 21.567], [5.539, 8.961, 19.216], [10.733, 8.655, 17.752], [5.474, 7.566, 15.633], [5.662, 2.219, 17.998], [0.31, 2.305, 21.562], [1.888, 2.154, 17.814], [0.482, 6.147, 17.84], [7.311, 7.547, 21.566], [9.057, 5.063, 23.326], [2.083, 7.585, 17.908], [9.042, 0.877, 19.604], [2.109, 8.95, 19.436], [5.56, 2.621, 23.379], [3.807, 5.02, 21.373], [0.528, 4.861, 19.258], [5.584, 0.924, 19.749], [7.308, 5.021, 21.371], [3.81, 2.298, 21.565], [5.558, 5.062, 23.329], [3.809, 3.769, 22.956], [9.062, 2.622, 23.382], [2.058, 1.186, 21.851], [2.058, 2.94, 16.098], [5.561, 7.872, 23.38], [7.311, 3.769, 22.954], [2.06, 5.064, 23.336], [7.481, 6.241, 14.785], [10.056, 9.789, 15.573], [3.129, 3.285, 11.862], [7.492, 8.633, 17.55], [10.458, 3.256, 18.255], [2.258, 10.012, 12.036], [10.342, 7.108, 11.842], [6.791, 1.867, 14.844], [5.271, 0.533, 13.407], [9.53, 7.085, 15.953], [10.677, 3.269, 14.484], [7.22, 6.118, 17.592], [1.62, 2.018, 12.895], [7.824, 3.814, 14.18], [3.516, 4.756, 15.431], [3.599, 9.255, 14.914]]}, "run_times": ["melt and quench of 2 cells with the learned potential PET-MAD, 64 runs (160 atoms): 2,060 to 5,392 s each on 4 vCPUs (AMD EPYC, Intel Xeon).", "r²SCAN relaxation, 127 runs (160 atoms): 83 to 706 s each on 16 vCPUs (AMD EPYC, Intel Xeon).", "HSE06 single point, 4 runs (160 atoms): 406 to 810 s each on 16 vCPUs (AMD EPYC, Intel Xeon)."]}